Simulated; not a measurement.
{"formula": "Y5Ir3", "space_group": "P4/ncc", "property": "orbital make-up of the electronic states", "method": {"name": "r²SCAN, with Löwdin's projections of the states", "program": "our DFT code", "known_error": "In our tests on 61 crystals, our DFT code and VASP agreed within 0.05 eV on a centre and 1 point on a share nine times in ten, but another choice of orbitals often changes a share by 10 to 60% of itself, and typically moves a centre by 0.1 eV, or by 0.3 for an early metal's d and 0.7 for a metal's p."}, "notes": ["Our DFT code projects the states on free atoms' orbitals, made orthogonal by Löwdin's method, and our own script averages over energy, so counts and shares are approximate.", "A shell's centre is the mean energy of the middle 80% of its filled states, over all its element's atoms, and its marks are the means around their 10% and 90% points. Its count includes its share of the bonds, so a formally empty shell has one too.", "Energies are from the Fermi level, and states are counted down to −12 eV, or −17 for Y 4d. A shell may have gaps between its marks, so its centre is a mean and needn't be a level. Weight in a distant band can pull a mark far out, and the centre too.", "Densities of states are of both spins, and are converged to about 5%, except beside narrow peaks and in dips. Those at the Fermi level are averaged over about 0.1 eV, so beside a steep edge they take in its tail.", "The rest of the states lies in shells that aren't named, such as most elements' outer s, or in no orbital, as between the atoms. Most metals' empty p shells aren't projected on, so their neighbours' counts and shares take in part of that weight.", "The d shell of Y is wide enough to take in part of the neighbours' states, so its weight in the filled states and at the Fermi level can be too high.", "These states are calculated without spin–orbit coupling, which would split Ir 5d."], "caution": "The crystal's structure or ground state is in some doubt; see the notes after the results.", "values": {"filled_shells": {"Y 4d": {"electrons_per_atom": 2.0, "centre_eV": -2.44, "lower_mark_eV": -4.0, "upper_mark_eV": -0.4}, "Ir 5d": {"electrons_per_atom": 8.2, "centre_eV": -2.66, "lower_mark_eV": -3.5, "upper_mark_eV": -1.8}}, "states_at_the_fermi_level_per_eV_per_atom": 0.64, "mean_states_per_eV_per_atom_in_ranges_from_the_fermi_level": {"−1.5 to 0 eV": 0.5, "−0.3 to 0 eV": 0.51, "0 to 0.3 eV": 0.83, "0 to 1.5 eV": 0.87}, "shares_at_the_fermi_level_percent": {"Y 4d": 69, "Ir 5d": 11, "the rest": 20}, "states_at_the_fermi_level_per_eV_per_atom_of_its_element": {"Y 4d": 0.7, "Ir 5d": 0.18}}, "structure": {"origin_choice": 2, "cell": {"a": 10.877, "c": 6.393}, "sites": [["Y", "4b", 0.75, 0.25, 0], ["Y", "16g", 0.0421, 0.1613, 0.1141], ["Ir", "4c", 0.25, 0.25, 0.3665], ["Ir", "8f", 0.0968, 0.9032, 0.25]], "relaxed_in": "r²SCAN", "starting_structure": "a calculated one from the Materials Project"}, "ground_state": {"method": "r²SCAN", "program": "our DFT code", "energy_above_hull_meV_per_atom": 0, "magnetic_order": "none"}, "notes_on_the_results": {"notes": ["Within 1.5 eV of the Fermi level the density of states, per eV and atom and averaged over about 0.1 eV, is highest (1.04) at +1.10 eV. Within 1.5 eV of the Fermi level it is lowest (0.41) at −0.80 eV.", "The remaining notes are on the crystal's structure and ground state.", "Learned potentials relaxed some other structures of this formula and put them higher, and DFT didn't calculate them, so one may still be lower."]}, "run_times": {"this_property": ["Our DFT code, r²SCAN single point with density of states (32 atoms, 96 k-points, 396-point k-mesh for the density of states): 2.3 min on 16 vCPUs (AMD EPYC)."]}}